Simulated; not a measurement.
{"formula": "CsMn(SeO4)2", "space_group": "C2/m", "property": "magnetic ground state among collinear orders", "method": {"name": "r²SCAN", "program": "dft", "known_error": "On insulators without a U in our tests, it told rightly whether a magnet has a net moment or is an antiferromagnet in 124 of 135, missed measured ordered moments by 0.4 μB on average, and gave an order to 9 of 22 that really have none. Its competing phases and elements may have used any of our builds. Put on one zero, their energies agreed within 0.13 meV per atom in nine of ten, but about one magnetic run in fifty ended in another state."}, "notes": ["The moments are spins alone, and a site's is that within a sphere whose radius is about 0.4 of its atom's shortest bond."], "caution": "Some of these results are doubtful; see the notes after them.", "values": {"magnetic_order": "antiferromagnetic", "kind_of_order_is_decided_in_this_method": true, "net_moment_μB_per_formula_unit": 0.0, "site_moments_μB": {"Mn": [3.32, -3.32]}, "list_of_orders": [{"order": "the ground state's order (spins opposed in all of the Mn–Mn pairs at 5.17 Å and all at 8.70 Å)", "energy_meV_per_magnetic_atom": -14.5}, {"order": "spins opposed in all of the Mn–Mn pairs at 5.17 Å and none at 8.70 Å", "energy_meV_per_magnetic_atom": -14.5}, {"order": "spins opposed in half of the Mn–Mn pairs at 5.17 Å and all at 8.70 Å", "energy_meV_per_magnetic_atom": -14.0}, {"order": "spins opposed in half of the Mn–Mn pairs at 5.17 Å and none at 8.70 Å", "energy_meV_per_magnetic_atom": -14.0}, {"order": "parallel spins", "energy_meV_per_magnetic_atom": 0}]}, "structure": {"cell": {"a": 8.845, "b": 5.344, "c": 8.699, "beta": 93.29}, "sites": [["Cs", "2a", 0, 0, 0], ["Mn", "2c", 0, 0, 0.5], ["Se", "4i", 0.3721, 0, 0.6752], ["O", "4i", 0.2402, 0, 0.5377], ["O", "4i", 0.3186, 0, 0.8499], ["O", "8j", 0.014, 0.2502, 0.3401]], "relaxed_in": "r²SCAN", "starting_structure": "a calculated one, made by putting other elements into a structure from the Materials Project or the Crystallography Open Database and relaxing it with the learned potential PET-OMat"}, "ground_state": {"method": "r²SCAN", "program": "dft", "energy_above_hull_meV_per_atom": 30}, "notes_on_the_results": {"notes": ["By their coarse meshes of k-points, the list's energies can be several meV off.", "Spins are opposed in all of the Mn–Mn pairs at 5.17 Å and in none at 5.34 Å.", "This is the lowest state found from six collinear starts. The list's distances and energies, per Mn, are from rougher runs with fewer k-points, on the structure relaxed from parallel spins. With the full k-points, and relaxed only where that promised a gain, this state lies 14.5 meV per Mn below parallel spins. Relaxing this order promised next to no gain, so its structure is the one to which the parallel start relaxed. In rougher runs, whose k-points may differ, another magnetic order lies only 0.4 meV per Mn above the one that is given, and has a gap in r²SCAN that is about 0.3 eV wider. The list leaves out further states, from 0.0 up.", "Without a U, the gap in r²SCAN of a compound with moments on an open d shell can be several times too narrow."]}}